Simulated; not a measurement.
{"film": "densified amorphous SiO₂", "guest": "Os", "charge": "0", "method": "Plane-wave PAW DFT in our DFT code, at Γ, in fixed periodic cells with one added atom of the guest. Many starts were proposed by a learned potential, and r²SCAN found every structure here, with a cutoff of 330 eV, coarse grids and a held total spin. Energies are single points at those structures, with a free spin and the program's search for lower electronic states, in r²SCAN, r²SCAN+rVV10 and PBEsol at 570 eV, and in HSE06 and DD-PBE0 at 510 eV. (The cutoffs are smooth, and the program's warnings quote their upper ends, 10% higher.) Another method may prefer another site, spin or path than r²SCAN's. DD-PBE0 is PBE0 with 1/ε∞ of exact exchange, here 0.43. A full shell with a wide gap was tested for a magnetic state only in r²SCAN. There is no spin–orbit coupling, and no thermal or zero-point term. A cell's highest filled and lowest empty Kohn–Sham levels are given where they lie at the guest, shifted for its images, which can put them outside the gap.", "cells": "The film is modelled by 5 periodic cells, with no surface, which were chosen from 12 for a low energy and a wide gap. Each was built from chosen groups, with no dangling bond, by Wooten, Winer and Weaire's bond switching on our own rough springs, at a chosen 2.7 g/cm³, so its chemistry is assumed, and a deposited film has more defects. The learned potential PET-MAD-S 1.6 then relaxed each, with or without a brief anneal, and kept whichever of 40 or more local disturbances lowered it, and r²SCAN+rVV10 relaxed it to zero stress. This record uses 2 of them.", "check_against_measurements": "This film and charge haven't been checked. In the method's main check, which it missed, singly charged ions' barriers in SiO₂ and As₂Se₃ were about a quarter too low. Six looser comparisons were from 56% too low to 31% too high, and four disputed or doubtful measurements were missed by factors of 2 to 9.", "known_errors": "Cells' barriers scatter by a median 21% of their mean. A missed chain leaves a barrier too high, and a missed site too low. Searched twice as hard from another seed, 11 barriers under 2.8 eV moved by a mean of 7% (37% at worst). Higher ones are usually too high: 11 moved by a mean of 12% (39% at worst), mostly downwards. The RPA, at r²SCAN's structures, differed from 113 full shells' barriers by a mean of 4%, and VASP's r²SCAN from 14 barriers by 1%. In cells four times as large, 9 barriers at charge +1 moved by a mean of 1.4%, and 3 other saddles weren't found again. Real films have rarer and deeper traps, and other defects, than a few small cells do.", "film_alone": {"atoms_in_a_cell": {"Si": 40, "O": 80}, "density_g_per_cm3": 2.57, "r²SCAN_permittivity_at_Γ_as_a_median_of_three_cells": {"static": 4.32, "optical": 2.33}, "gap_at_Γ_eV": {"r²SCAN": 6.37, "r²SCAN+rVV10": 6.26, "PBEsol": 5.62, "HSE06": 7.54, "DD-PBE0": 10.23}}, "definitions": "A cell's barrier is the highest top on the lowest chain of hops found that takes the guest from its lowest site to a site at least 10 Å away, and counts from the lowest site. The search, in r²SCAN, pulled the guest from the low sites in many directions, ran elastic bands between some of them, converged the saddles that mattered, and relaxed to both sides of each. The other methods were run only at the first site and r²SCAN's one or two highest tops, so they can miss their own highest. It's that atom's own barrier, with no field and no other defect. The charge is the whole cell's, and the barrier has no correction for its images. The film's strain energy is that of its atoms as they stand, with the guest taken away, over the untouched film. Its lasting change compares the last site with the first, each emptied and relaxed. Two of the film's atoms count as bonded up to 0.33 Å over their covalent radii's sum, unless both are Si, Ge, B or P and they share two or more N, O or C neighbours. A bond is listed as broken or made only if their distance also changes by over 0.5 Å, and a metal's contacts with metals, Si or Ge aren't listed.", "this_charge's_mean_energy_over_the_stablest_at_mid-gap_eV": {"r²SCAN": 0.0, "HSE06": 0.0}, "mean_barrier_eV": {"r²SCAN": 2.5, "r²SCAN+rVV10": 2.48, "PBEsol": 2.63, "HSE06": 2.54, "DD-PBE0": 2.57}, "methods_spread_percent_of_r²SCAN's": 6, "methods_agree_on_the_cells'_order": true, "rates": {"about": "log₁₀ of the rate a second of such a move, from each method's mean barrier, with an assumed prefactor of 10¹³ a second, no field, and the film and the charge unchanged. An error of 0.2 eV is 1.5 powers of ten at 400 °C.", "100 °C": {"r²SCAN": -20.8, "r²SCAN+rVV10": -20.5, "PBEsol": -22.5, "HSE06": -21.3, "DD-PBE0": -21.7, "r²SCAN's_slowest_and_fastest_cells": [-21.7, -19.8]}, "400 °C": {"r²SCAN": -5.7, "r²SCAN+rVV10": -5.6, "PBEsol": -6.7, "HSE06": -6.0, "DD-PBE0": -6.2, "r²SCAN's_slowest_and_fastest_cells": [-6.2, -5.2]}}, "by_cell": {"cell 1": {"search": "13 paths that a learned potential proposed, 384 pulls (52 of them drawing together atoms of the film that had lost a bond) and 15 bands met 196 sites and 73 converged saddles, in 13,692 force calls, of which the last 4,111 gained little or nothing.", "barrier_eV": {"r²SCAN": 2.43, "r²SCAN+rVV10": 2.43, "PBEsol": 2.53, "HSE06": 2.42, "DD-PBE0": 2.47}, "r²SCAN": {"lowest_site": {"film's_bonds_changed": {"broken": {"Si–O": 1}}, "neighbours_Å": "O 1.92, Si 2.26, O 2.35, O 2.39, O 2.68", "guest's_Bader_charge_e": 0.17, "cell's_moment_μB": 2.0, "guest's_Hirshfeld_moment_μB": 1.73, "highest_filled_level": {"over_the_film's_valence_edge_eV": 3.28, "share_on_the_guest": 0.67}, "lowest_empty_level": {"over_the_film's_valence_edge_eV": 4.82, "share_on_the_guest": 0.76}, "film's_strain_energy_eV": 5.82, "atoms_within_3.6_Å_of_the_guest_xyz": "O -0.10 0.53 -1.85; Si 2.16 -0.61 0.27; O -0.92 -0.24 2.15; O -2.24 0.80 0.22; O 1.13 2.26 0.89; Si -2.48 0.03 1.64; Si 1.03 0.31 -2.97; O -1.13 -2.93 0.35; O 2.82 0.33 1.53; O -0.93 3.08 -0.47; O 2.36 -2.17 0.72; Si -2.35 2.41 -0.14; Si 0.58 3.47 -0.05; O 1.23 -1.13 3.10; O 1.56 -1.22 -2.93; O 3.44 -0.40 -0.81; Si -0.35 -1.26 3.32; Si 2.50 1.88 1.72"}, "highest_top": {"distance_from_the_lowest_site_Å": 7.4, "film's_bonds_changed_since_then": {"made": {"Si–O": 1}}, "neighbours_Å": "O 2.03, Si 2.31, O 2.64", "guest's_Bader_charge_e": 0.07, "cell's_moment_μB": 2.0, "guest's_Hirshfeld_moment_μB": 1.8, "highest_filled_level": {"over_the_film's_valence_edge_eV": 3.49, "share_on_the_guest": 0.84}, "lowest_empty_level": {"over_the_film's_valence_edge_eV": 4.76, "share_on_the_guest": 0.77}, "film's_strain_energy_eV": 3.56, "atoms_within_3.6_Å_of_the_guest_xyz": "O 1.65 0.95 -0.71; Si -0.16 1.75 -1.49; O 1.75 -1.90 0.53; O 1.07 2.23 1.48; Si 2.29 1.78 0.51; O -2.60 -0.82 1.26; O 1.15 -2.03 -2.02; O -0.42 3.06 -0.49; O -1.60 1.51 -2.23; O -2.19 -2.14 -1.01; O 0.27 -1.98 2.66; Si 2.37 -2.14 -0.96; Si -0.01 3.34 1.03; Si -3.30 -1.44 -0.08"}, "hops": [{"top_eV": 1.91, "neighbours_at_the_top_Å": "O 1.95, O 2.13, Si 2.26", "next_site_eV": 1.06, "neighbours_there_Å": "O 1.85, O 2.02, Si 2.33, Si 2.42, O 2.57", "guest_moves_Å": 3.6, "film's_largest_move_Å": 1.5, "lesser_sites_passed": 3}, {"top_eV": 2.2, "neighbours_at_the_top_Å": "O 1.95, O 2.18, Si 2.25", "next_site_eV": 0.94, "neighbours_there_Å": "O 1.92, O 2.23, Si 2.27, O 2.57", "guest_moves_Å": 4.8, "film's_largest_move_Å": 1.5, "lesser_sites_passed": 6}, {"top_eV": 2.15, "neighbours_at_the_top_Å": "O 2.00, O 2.06", "next_site_eV": 0.86, "neighbours_there_Å": "O 1.93, Si 2.25, O 2.28, O 2.60, O 2.68", "guest_moves_Å": 1.4, "film's_largest_move_Å": 2.2, "lesser_sites_passed": 1}, {"top_eV": 2.17, "neighbours_at_the_top_Å": "Si 2.29, O 2.44, O 2.49, O 2.52, O 2.58", "next_site_eV": 1.78, "neighbours_there_Å": "O 1.93, Si 2.26, O 2.46, O 2.60", "guest_moves_Å": 1.3, "film's_largest_move_Å": 0.9, "lesser_sites_passed": 1}, {"top_eV": 2.43, "neighbours_at_the_top_Å": "O 2.03, Si 2.31, O 2.64", "next_site_eV": 1.17, "neighbours_there_Å": "O 1.74, Si 2.28, Si 2.33, O 2.55", "guest_moves_Å": 3.0, "film's_largest_move_Å": 1.9, "lesser_sites_passed": 7}, {"top_eV": 2.11, "neighbours_at_the_top_Å": "O 1.82, Si 2.33, O 2.48", "next_site_eV": 1.54, "neighbours_there_Å": "O 1.87, O 2.18, Si 2.28", "guest_moves_Å": 2.7, "film's_largest_move_Å": 2.3, "lesser_sites_passed": 2}], "film's_bonds_changed_at_the_end": {"broken": {"Si–O": 1}, "made": {"Si–O": 1}}, "lasting_change_in_the_film_eV": 0.0}}, "cell 2": {"search": "186 pulls and 6 bands met 108 sites and 16 converged saddles, in 5,943 force calls, of which the last 4,044 gained little or nothing.", "barrier_eV": {"r²SCAN": 2.57, "r²SCAN+rVV10": 2.53, "PBEsol": 2.73, "HSE06": 2.65, "DD-PBE0": 2.67}, "r²SCAN": {"lowest_site": {"film's_bonds_changed": {"broken": {"Si–O": 2}}, "neighbours_Å": "O 1.91, O 1.97, Si 2.34, O 2.39, Si 2.43", "guest's_Bader_charge_e": 0.1, "cell's_moment_μB": 2.0, "guest's_Hirshfeld_moment_μB": 1.56, "highest_filled_level": {"over_the_film's_valence_edge_eV": 1.96, "share_on_the_guest": 0.57}, "lowest_empty_level": {"over_the_film's_valence_edge_eV": 3.81, "share_on_the_guest": 0.67}, "film's_strain_energy_eV": 9.27, "atoms_within_3.6_Å_of_the_guest_xyz": "O 1.56 -0.31 -1.05; O -1.88 0.21 0.53; Si 0.80 2.11 0.60; O -1.53 -0.40 -1.79; Si -0.67 -0.20 2.33; Si -2.79 0.03 -0.80; O -0.64 2.83 0.91; O 1.77 2.04 1.91; O -0.90 1.28 2.99; O 0.39 -0.97 3.30; Si 2.81 -0.05 -2.04; O 2.16 -2.12 1.73; O 1.58 3.09 -0.47; O -2.06 -1.03 2.69"}, "highest_top": {"distance_from_the_lowest_site_Å": 3.5, "film's_bonds_changed_since_then": {"made": {"Si–O": 2}}, "neighbours_Å": "O 2.08, O 2.25, Si 2.34, O 2.36, Si 2.48", "guest's_Bader_charge_e": 0.01, "cell's_moment_μB": 2.0, "guest's_Hirshfeld_moment_μB": 1.76, "highest_filled_level": {"over_the_film's_valence_edge_eV": 3.3, "share_on_the_guest": 0.74}, "lowest_empty_level": {"over_the_film's_valence_edge_eV": 4.72, "share_on_the_guest": 0.82}, "film's_strain_energy_eV": 3.15, "atoms_within_3.6_Å_of_the_guest_xyz": "O 0.87 -0.90 1.66; O 0.26 0.72 -2.12; Si -2.05 1.12 0.09; O -1.95 -0.17 -1.32; Si -0.72 -0.66 -2.28; O 1.74 -2.19 -0.26; Si 2.25 -1.67 1.14; O -1.97 1.53 1.75; O -1.60 2.48 -0.76; O -0.10 -2.20 -2.12; Si 0.27 -0.89 3.21; O 2.69 1.30 -1.61; Si 1.69 1.02 -2.85; Si -0.83 1.89 2.79; O 0.05 0.66 3.44; O -1.14 -3.13 1.10; Si 0.95 -3.13 -1.33; O 0.23 2.88 2.05"}, "hops": [{"top_eV": 2.57, "neighbours_at_the_top_Å": "O 2.08, O 2.25, Si 2.34, O 2.36, Si 2.48", "next_site_eV": 1.68, "neighbours_there_Å": "O 2.07, O 2.08, Si 2.36", "guest_moves_Å": 4.4, "film's_largest_move_Å": 1.3, "lesser_sites_passed": 3}, {"top_eV": 2.47, "neighbours_at_the_top_Å": "O 2.13, O 2.27, O 2.48, O 2.53", "next_site_eV": 1.92, "neighbours_there_Å": "O 2.11, O 2.20, O 2.34, Si 2.38", "guest_moves_Å": 1.2, "film's_largest_move_Å": 0.4}, {"top_eV": 2.4, "neighbours_at_the_top_Å": "O 2.16, Si 2.27, O 2.48, O 2.49, O 2.56", "next_site_eV": 0.56, "neighbours_there_Å": "O 1.90, O 2.15, Si 2.25, O 2.61", "guest_moves_Å": 3.7, "film's_largest_move_Å": 1.3, "lesser_sites_passed": 2}, {"top_eV": 0.84, "top_is": "the highest point of a pull or a band, as no saddle converged", "neighbours_at_the_top_Å": "O 1.79, Si 2.31, Si 2.32, O 2.48, O 2.63", "next_site_eV": 0.4, "neighbours_there_Å": "O 1.73, Si 2.31, Si 2.33, O 2.56", "guest_moves_Å": 0.5, "film's_largest_move_Å": 1.6}, {"top_eV": 1.24, "top_is": "the highest point of a pull or a band, as no saddle converged", "neighbours_at_the_top_Å": "O 1.84, Si 2.31, O 2.34", "next_site_eV": 0.96, "neighbours_there_Å": "O 1.90, Si 2.28, O 2.41", "guest_moves_Å": 1.1, "film's_largest_move_Å": 1.7}, {"top_eV": 2.53, "neighbours_at_the_top_Å": "O 2.16, O 2.43, Si 2.47, O 2.49, Si 2.66", "next_site_eV": 1.39, "neighbours_there_Å": "O 2.01, O 2.16, Si 2.35", "guest_moves_Å": 3.3, "film's_largest_move_Å": 1.3, "lesser_sites_passed": 1}], "film's_bonds_changed_at_the_end": {"made": {"Si–O": 2}}, "lasting_change_in_the_film_eV": 0.0}}}, "run_times": ["further relaxations at one charge, in r²SCAN at the searches' cutoff, in our DFT code, 2 runs (121 atoms): 183 to 184 s each on one H100.", "a stretch of the search for hops, in r²SCAN at the searches' cutoff, in our DFT code, 3 runs (121 atoms): 932 to 2,471 s each on one H100.", "searches for saddles and their ends with a learned potential, and not DFT, 2 runs (121 atoms): 500 to 603 s each on one shared H100.", "saddles from proposed paths, in r²SCAN at the searches' cutoff, in our DFT code (121 atoms): 576 s on one H100.", "bands that could complete a lower chain, in r²SCAN at the searches' cutoff, in our DFT code (121 atoms): 72 s on one H100.", "single points in r²SCAN, with the search for lower states, in our DFT code, 6 runs (120 to 121 atoms): 240 to 945 s each on 8 vCPUs (AMD EPYC 9755).", "single points in r²SCAN, then r²SCAN+rVV10, then PBEsol, with the search for lower states, in our DFT code, 5 runs (121 atoms): 246 to 419 s each on 8 vCPUs (AMD EPYC 9755).", "single points in HSE06, then DD-PBE0, with the search for lower states, in our DFT code, 5 runs (121 atoms): 36 to 76 s each on one H100.", "relaxations of the film with the guest taken out, in r²SCAN at the searches' cutoff, in our DFT code, 2 runs (120 atoms): 154 to 258 s each on 4 vCPUs (AMD EPYC 9755)."]}